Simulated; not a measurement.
{"formula": "ScNiRu2B", "space_group": "P4/mmm", "property": "optical response and colour of a metal", "method": {"name": "r²SCAN", "program": "dft", "known_error": "In our tests on 21 metals, its reflectance near 633 nm missed the measured one by 4 percentage points in the median, but by 19 to 28 in copper, TiN and AuAl₂, and in an earlier test by 38 in VN."}, "notes": ["The spectrum is that of independent particles, without local fields or spin–orbit coupling. The free electrons' damping isn't calculated, but taken as 0.1 eV. The transitions between bands are smeared by 0.1 eV, and their lifetimes, which would smooth peaks and dips, are left out.", "A reflectance is a flat surface's at normal incidence, and the colour is that of its mirror reflection in daylight. They and ε are means over polarisations. The film is free-standing and has that mean ε, and the sunlight is AM1.5G. The sphere is far smaller than the wavelength, and a value for a range is a mean over photon energy. The dip is the lowest clear local minimum from 390 to 750 nm, and its place is only rough.", "These are the figures of the magnetic order that is given, and can change much with that order. The plasma energy and colour can be far off if the moments are false.", "The lowest plasmon is taken as the first energy at which ε₁ rises through zero with an ε₂ under 2, or under 5 if that zero is sharp. The strongest peak of energy loss can lie far higher. Over 8 eV ε₁ often grazes zero, so the plasmon can be many eV wide, and another zero could have counted. Its energy hasn't been tested against measurement."], "caution": "The crystal's structure or ground state is in some doubt; see the notes after the results.", "values": {"unscreened_plasma_energy_of_free_electrons_eV": 4.1, "least_unscreened_plasma_energy_over_polarisations_eV": 2.61, "polarisation_of_plasmon_and_onset": "across c", "lowest_plasmon_eV": 14.26, "interband_onset_eV": null, "reflectance_percent": {"450 nm": 52, "550 nm": 52, "633 nm": 53, "650 nm": 53}, "permittivity_at_633_nm": {"ε1": 3.1, "ε2": 24}, "dip_in_reflectance": {"wavelength_nm": 420, "reflectance_percent": 50}, "interband_ε2": {"0.5 eV": 21, "0.75 eV": 19, "1 eV": 28, "1.25 eV": 29, "1.5 eV": 26, "2 eV": 22, "3 eV": 21, "5 eV": 9.2}, "colour_CIELAB": {"L*": 77, "a*": 0, "b*": 0, "C*": 0}, "sunlight_absorbed_by_an_opaque_piece_percent": 45, "daylight_through_a_10_nm_film_percent": 21, "width_of_hyperbolic_range_eV": 0.0, "absorption_of_a_small_sphere_in_water_um2_per_um3": {"400 to 700 nm": 11, "700 to 1350 nm": 4.5}, "mean_interband_ε2_from_800_to_2500_nm": 25}, "structure": {"cell": {"a": 4.116, "c": 3.823}, "sites": [["Sc", "1a", 0, 0, 0], ["Ni", "1c", 0.5, 0.5, 0], ["Ru", "2e", 0, 0.5, 0.5], ["B", "1d", 0.5, 0.5, 0.5]], "relaxed_in": "r²SCAN", "starting_structure": "a calculated one from the Alexandria database"}, "ground_state": {"method": "r²SCAN", "program": "dft", "energy_above_hull_meV_per_atom": 90, "magnetic_order": "ferromagnetic", "kind_of_order_is_decided_in_this_method": false}, "notes_on_the_results": {"notes": ["The free electrons' plasma energy is 4.10 eV (4.7 across c and 2.6 along c). The plasmon is given for light polarised across c, where the crystal conducts best. That polarisation's ε₁ first rises through zero at 0.80 eV, but with an ε₂ of 23 that is too damped to count as a plasmon. The lowest zero that is sharp, or has little loss, is the plasmon at 14.26 eV.", "Up to 8 eV, the mean ε₂ of the transitions between bands has local peaks of 31 at 1.2 eV, 24 at 3.1 eV and 6.7 at 7.5 eV. For light polarised across c, the ε₂ of the transitions between bands is already over 1 at 0.3 eV, the lowest energy that is looked at, so no onset is given. A clear window, in which it stays under 1 just above the plasmon, is looked for only where the plasmon lies under 5 eV.", "At 633 nm, by axis, ε is 8.9 + 17i across c and −8.4 + 36i along c. Depending on the polarisation, it reflects 46% across c and 67% along c, a contrast of 21 points.", "The absorption of a small sphere of it in water has no strong, clear peak between 0.5 and 5 eV, but rises to 57 μm² per μm³ by 5 eV. The sphere's plasmon needs ε₁ near −3.5 and a small ε₂.", "From 1.81 eV to 2.91 eV, ε₁ is negative for one polarisation and positive for another, and that is the widest of several such stretches. But to count as hyperbolic it has to be larger in size than ε₂ in both, and no such range is 0.05 eV wide. Within that stretch it comes nearest at 2.08 eV, where ε is 10 + 17i across c and −9.3 + 28i along c.", "The remaining notes are on the crystal's structure and ground state.", "The magnetic order is undecided, since the lowest states are too close to rank with confidence. DFT often gives a metal weak moments that the real one lacks, so this one's may not be real."]}, "run_times": {"this_property": ["r²SCAN single point with independent-particle optics (5 atoms, 1,296 k-points, 648-point k-mesh for the optics, 75 bands, k·p interpolation between the k-points, spin-polarised): 77 s on 4 vCPUs (AMD EPYC)."]}}